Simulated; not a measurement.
{"formula": "ThSnI6", "space_group": "P-31c", "property": "phonon spectrum", "method": {"name": "harmonic phonons by finite displacements in r²SCAN+rVV10", "program": "The DFT code for the forces and phonopy 4.13 for the interpolation, with our own scripts for the force constants and sums", "known_error": "In our tests of r²SCAN on insulators without moments, the highest optical frequency at Γ, without any longitudinal shift, was typically 1.3% from the measured one (91 crystals) and the entropy at 298 K 1.2% (62), with nine in ten within about 6 and 4%, but one soft polar mode was 30% too low."}, "notes": ["The force constants are from frozen waves at 4 distinct wavevectors, on a superlattice that is at least 15 Å across.", "The LO–TO splitting is from Born charges and ε∞ found by perturbation theory with r²SCAN.", "The sums over the modes are given whether or not the crystal survives to each temperature, and leave out anharmonicity and thermal expansion.", "An instability between the calculated wavevectors could be missed, as could a weak one to a uniform strain.", "The Debye temperature is that of a Debye spectrum with the same mean frequency, and can lie far from the usual one, which rests on the sound waves.", "The dispersion's lines are in the reciprocal axes of the conventional cell, and run from Γ up to the wave that doubles the primitive cell. A point with * is interpolated, which is least sure for the lowest branches, and can make a real mode imaginary. At ζ = 0 the longitudinal modes have their shift for that direction.", "The vibrations are calculated without spin–orbit coupling, which can shift them with such heavy atoms.", "The remaining notes are on the crystal's structure and ground state.", "The gap of a halide in r²SCAN+rVV10 is typically 25 to 35% too narrow, by our tests.", "With spin–orbit coupling a gap in r²SCAN+rVV10 is usually too narrow, so it needn't be nearer the real one than the gap without."], "structure": {"cell": {"a": 7.571, "c": 13.997}, "sites": [["Th", "2c", "1/3", "2/3", 0.25], ["Sn", "2b", 0, 0, 0], ["I", "12i", -0.0092, 0.3415, 0.1257]], "relaxed_in": "r²SCAN+rVV10", "starting_structure": "a calculated one from the Materials Project"}, "values": {"has_imaginary_modes": false, "highest_frequency_cm-1": 162, "optical_frequencies_at_gamma_cm-1": [26, 26, 27, 27, 31, 32, 32, 41, 41, 41, 44, 44, 45, 47, 47, 48, 50, 50, 51, 51, 58, 65, 65, 74, 74, 75, 78, 78, 80, 80, 88, 88, 101, 101, 103, 114, 114, 132, 132, 134, 137, 138, 139, 139, 162], "frequencies_at_zone_boundary_cm-1": {"A": [16, 16, 16, 16, 26, 26, 34, 34, 34, 34, 38, 38, 38, 38, 38, 38, 50, 50, 50, 50, 50, 50, 55, 55, 70, 70, 70, 70, 75, 75, 85, 85, 85, 85, 107, 107, 107, 107, 108, 108, 136, 136, 136, 136, 138, 138, 162, 162], "M": [22, 24, 25, 27, 27, 30, 31, 33, 34, 34, 35, 38, 39, 40, 40, 41, 44, 45, 47, 49, 50, 51, 53, 55, 65, 67, 69, 71, 76, 78, 79, 80, 83, 87, 90, 99, 102, 105, 116, 119, 136, 136, 136, 137, 138, 142, 144, 156], "L": [24, 24, 26, 26, 29, 29, 31, 31, 33, 33, 37, 37, 40, 40, 42, 42, 44, 44, 48, 48, 51, 51, 53, 53, 67, 67, 70, 70, 74, 74, 83, 83, 87, 87, 95, 95, 108, 108, 114, 114, 129, 129, 138, 138, 140, 140, 152, 152]}, "dispersion_cm-1": {"(ζ, 0, 0)": {"ζ = 0": [0, 0, 0, 26, 26, 27, 27, 31, 32, 32, 41, 41, 41, 44, 44, 45, 47, 47, 48, 50, 50, 51, 51, 58, 65, 65, 74, 74, 75, 78, 80, 80, 88, 88, 101, 101, 103, 110, 114, 114, 132, 134, 137, 138, 139, 139, 158, 162], "ζ = 1/4*": [11, 18, 25, 26, 28, 28, 30, 32, 34, 35, 36, 39, 40, 40, 41, 43, 44, 46, 46, 48, 51, 52, 53, 57, 67, 68, 70, 71, 74, 76, 77, 85, 86, 88, 93, 104, 105, 108, 110, 112, 131, 134, 136, 137, 138, 145, 153, 158], "ζ = 1/2": [22, 24, 25, 27, 27, 30, 31, 33, 34, 34, 35, 38, 39, 40, 40, 41, 44, 45, 47, 49, 50, 51, 53, 55, 65, 67, 69, 71, 76, 78, 79, 80, 83, 87, 90, 99, 102, 105, 116, 119, 136, 136, 136, 137, 138, 142, 144, 156]}, "(ζ, ζ, 0)": {"ζ = 0": [0, 0, 0, 26, 26, 27, 27, 31, 32, 32, 41, 41, 41, 44, 44, 45, 47, 47, 48, 50, 50, 51, 51, 58, 65, 65, 74, 74, 75, 78, 80, 80, 88, 88, 101, 101, 103, 110, 114, 114, 132, 134, 137, 138, 139, 139, 158, 162], "ζ = 1/3*": [23, 23, 28, 30, 31, 32, 32, 33, 33, 33, 36, 36, 38, 39, 39, 39, 45, 45, 49, 49, 51, 52, 52, 52, 69, 69, 69, 71, 72, 72, 80, 83, 86, 86, 95, 95, 104, 107, 107, 118, 132, 132, 137, 137, 141, 146, 146, 151], "ζ = 1/2": [22, 24, 25, 27, 27, 30, 31, 33, 34, 34, 35, 38, 39, 40, 40, 41, 44, 45, 47, 49, 50, 51, 53, 55, 65, 67, 69, 71, 76, 78, 79, 80, 83, 87, 90, 99, 102, 105, 116, 119, 136, 136, 136, 137, 138, 142, 144, 156]}, "(0, 0, ζ)": {"ζ = 0": [0, 0, 0, 26, 26, 27, 27, 32, 32, 33, 41, 41, 41, 44, 44, 45, 47, 47, 48, 50, 51, 51, 52, 58, 65, 65, 74, 75, 78, 78, 80, 80, 88, 88, 101, 101, 103, 112, 114, 114, 132, 132, 137, 138, 139, 139, 161, 162], "ζ = 1/4*": [9, 9, 14, 22, 22, 31, 31, 33, 33, 34, 36, 39, 39, 42, 42, 43, 48, 48, 49, 51, 51, 51, 52, 57, 67, 67, 74, 75, 75, 75, 82, 82, 87, 87, 103, 103, 104, 111, 112, 112, 133, 133, 137, 138, 138, 138, 161, 162], "ζ = 1/2": [16, 16, 16, 16, 26, 26, 34, 34, 34, 34, 38, 38, 38, 38, 38, 38, 50, 50, 50, 50, 50, 50, 55, 55, 70, 70, 70, 70, 75, 75, 85, 85, 85, 85, 107, 107, 107, 107, 108, 108, 136, 136, 136, 136, 138, 138, 162, 162]}}, "density_of_states": {"bin_width_cm-1": 10, "percent_of_modes": [0, 2, 10, 16, 14, 8, 6, 7, 8, 3, 5, 4, 1, 9, 4, 3, 0]}, "mean_frequency_cm-1": 71, "mean_frequency_by_element_cm-1": {"Th": 91, "Sn": 76, "I": 68}, "debye_temperature_of_the_mean_frequency_K": 137, "widest_gap_cm-1": 0, "zero_point_energy_meV_per_atom": 13.3, "vibrational_free_energy_meV_per_atom": {"50 K": 10, "100 K": -2, "200 K": -42, "298 K": -94, "600 K": -299, "1000 K": -630}, "vibrational_entropy_J_per_K_mol_atoms": {"50 K": 15.6, "100 K": 29.7, "200 K": 46.0, "298 K": 55.8, "600 K": 73.1, "1000 K": 85.8}, "isochoric_heat_capacity_J_per_K_mol_atoms": {"50 K": 17.5, "100 K": 22.4, "200 K": 24.2, "298 K": 24.6, "600 K": 24.9, "1000 K": 24.9}, "isochoric_specific_heat_at_298_K_J_per_g_K": 0.177, "mean_on_site_force_constant_N_per_m": {"Th": 149, "Sn": 48, "I": 45}, "rms_displacement_along_one_axis_at_298_K_Å": {"Th": 0.133, "Sn": 0.162, "I": 0.178}, "rms_displacement_along_one_axis_at_0_K_Å": {"Th": 0.037, "Sn": 0.05, "I": 0.052}, "rms_displacement_by_axis_at_298_K_Å": {"Th": {"c": 0.131, "perpendicular to c": 0.135}, "Sn": {"c": 0.162, "perpendicular to c": 0.163}, "I": {"c": 0.188, "perpendicular to c": 0.173}}}, "ground_state": {"method": "r²SCAN+rVV10", "program": "dft", "energy_above_hull_meV_per_atom": 39, "magnetic_order": "none"}, "notes_on_the_results": {"notes": ["The optical frequencies at Γ are without the shift of the longitudinal modes, which takes none above the highest.", "The zone's boundary is listed only where a wave doubles the cell. The softest mode there has 72% of its kinetic energy on I and 18% on Th, and moves the atoms mostly perpendicular to c.", "The spectrum has no gap wider than 6 cm⁻¹."]}, "run_times": {"this_property": ["r²SCAN+rVV10 single point (16 atoms, 4×4×4 k-mesh): 38 s on 4 vCPUs (AMD EPYC).", "r²SCAN+rVV10 single point, 41 runs: from 27 s (16 atoms, 4×4×4 k-mesh) to 99 s (32 atoms, 32 k-points) on 16 vCPUs (AMD EPYC), summing to 39 min.", "r²SCAN DFPT permittivity and Born charges with their ground state (16 atoms, 32 k-points, further k-points of its own for the field's response): 35 s on 16 vCPUs (AMD EPYC).", "phonopy, phonon spectrum and thermal properties from given force constants (16 atoms): 3 s on 4 vCPUs (AMD EPYC).", "phonopy, phonon density of states from given force constants (16 atoms): 2 s on 4 vCPUs (AMD EPYC).", "phonopy, phonon dispersion from given force constants (16 atoms): 2 s on 4 vCPUs (AMD EPYC).", "Together these used 11 vCPU-hours."]}}